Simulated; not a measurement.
{"formula": "CuAuGa2O4", "space_group": "P-6m2", "property": "point defect", "of": {"defect": "N on O's site", "site": ["O", "2h", "1/3", "2/3", 0.3236]}, "method": {"name": "HSE06 supercell at one k-point, with the atoms held where r²SCAN left them after a search in PBEsol, and corrected for its size", "program": "VASP 6.6.1, with our DFT code for the band gap and the permittivities, and pydefect 0.10.1 for the correction"}, "notes": ["Charges from +1 to −1 were calculated, in a supercell of 96 atoms whose images lie 10.3 Å apart. There, at one mean-value k-point, away from Γ, VASP relaxed nine defect structures with PBEsol, and then, with r²SCAN, the best at each charge that the defect held. A relaxation stops, often at its first step in the second functional, once it is predicted to gain under 4 meV more in the first or 8 meV in the second, and that gain is counted. One that runs out of steps may have up to 50 meV left. The size correction (after Kumagai and Oba) uses a static permittivity of 8.1 to 12.3 by axis. Of two sites it is on the one that is lowest at a charge of −1, by 0.21 eV in PBEsol. Its other charges were started only there, and on another site its levels may differ.", "Only the nearest neighbours are listed, so longer bonds may be left out.", "The remaining notes are on the crystal's structure and ground state.", "r²SCAN binds monovalent Cu in oxides too weakly against divalent Cu and the metal, by about 0.1 eV for each Cu atom in our test against measurement. So it makes Cu₂O unstable against CuO and Cu, though the real one is stable.", "r²SCAN puts Cu's and Ag's filled d levels too high, so such a compound's gap is typically 0.8 to 1.5 eV too narrow, and can close."], "caution": "Some of these results are doubtful; see the notes after them.", "structure": {"cell": {"a": 2.986, "c": 11.879}, "sites": [["Cu", "1a", 0, 0, 0], ["Au", "1d", "1/3", "2/3", 0.5], ["Ga", "2i", "2/3", "1/3", 0.2402], ["O", "2g", 0, 0, 0.1556], ["O", "2h", "1/3", "2/3", 0.3236]], "relaxed_in": "r²SCAN", "starting_structure": "a calculated one from the Open Quantum Materials Database"}, "values": {"host_band_gap_eV": 1.49, "stable_charges": [0, -1], "transition_levels": [{"charges": "0/-1", "above_valence_band_eV": null, "below_conduction_band_eV": null}]}, "ground_state": {"method": "r²SCAN", "program": "our DFT code", "energy_above_hull_meV_per_atom": 77, "magnetic_order": "none"}, "notes_on_the_results": {"notes": ["VASP then ran HSE06 on three of the defect's structures and on the perfect cell, with the atoms held. Those are the states that were stable in r²SCAN or might become so, and the hybrid hasn't tested any other charge. The valence-band top is the perfect cell's highest level, moved by r²SCAN's step from its k-point to the true top, and the gap of 1.5 eV is HSE06's by our DFT code. These values leave out spin–orbit coupling, which narrows the ground state's gap by 0.09 eV.", "A carrier is widely spread in the hybrid. In so small a cell its exchange with itself and the size correction then make its level too deep, so that isn't settled. In our tests such acceptors came out 0.15 to 0.35 eV deeper than measured.", "As the Fermi level rises through the gap, the defect's charge goes from 0 to −1. (0/−1) isn't settled, and came out 0.49 eV above the valence-band top and 1.00 eV below the conduction-band bottom. No positive state was found to be stable in the gap (though the crossing (+1/0) lies only 0.19 eV inside the valence band).", "Counting from the valence-band top, the study from r²SCAN's energies, in the same gap, has (0/−1) at 0.13 eV.", "At a charge of −1, it has 3 Ga at 1.94 Å and 1 Au at 2.02 Å, where O had 3 Ga at 1.99 Å and 1 Au at 2.10 Å. At a charge of 0, with one unpaired electron and 49% of the atoms' spin on three Au, it has 3 Ga at 1.96 Å and 1 Au at 2.01 Å, where O had 3 Ga at 1.99 Å and 1 Au at 2.10 Å.", "At a charge of 0 a carrier has a wide orbital, which in so small a cell gains up to 0.12 eV too much by exchange with itself, so it may be bound that much less."], "on_the_method": {"known_error": "Only two deep acceptors' levels were checked, which were 0.06 and 0.13 eV deeper than measured."}}, "run_times": {"this_property": ["Our DFT code, r²SCAN single point (8 atoms, 128 k-points): 10 s on 4 vCPUs (Intel Xeon).", "Our DFT code, HSE06 single point with band energies (8 atoms, 243 k-points, bands at 2 k-points): 48 s on 16 vCPUs (Intel Xeon).", "Our DFT code, r²SCAN single point with band energies (8 atoms, 300 k-points, bands at 4 k-points): 9 s on 4 vCPUs (Intel Xeon).", "Our DFT code, r²SCAN DFPT Γ-point phonons, permittivity and Born charges with their ground state (8 atoms, 243 k-points, further k-points of its own for the field's response): 52 s on 16 vCPUs (Intel Xeon).", "pydefect, finite-size charge corrections, 11 runs: 2 to 4 s each on 4 vCPUs (Intel Xeon), summing to 35 s.", "Its runs, timed or not, include those on the perfect crystal, and the semilocal search for the defect's structures."]}}